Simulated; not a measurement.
{"formula": "Na3CdF6", "space_group": "R-3", "property": "magnetic ground state among collinear orders", "method": {"name": "r²SCAN", "program": "dft", "known_error": "On oxides and halides that come out as metals without a U in our tests, it told rightly whether a magnet has a net moment or is an antiferromagnet in 25 of 44, and gave moments to 32 of 38 that have no magnetic order. Its competing phases and elements may have used any of our builds. Put on one zero, their energies agreed within 0.13 meV per atom in nine of ten, but about one magnetic run in fifty ended in another state."}, "notes": ["The moments are spins alone, and a site's is that within a sphere whose radius is about 0.4 of its atom's shortest bond.", "A label such as Cd1 counts that element's sites, in the structure's order.", "Without a U, r²SCAN can turn an insulating oxide or halide with moments into a metal.", "r²SCAN can give a metal moments that are too large, or that the real one lacks, and can choose the wrong order."], "caution": "Some of these results are doubtful; see the notes after them.", "values": {"magnetic_order": "ferromagnetic", "kind_of_order_is_decided_in_this_method": true, "net_moment_μB_per_formula_unit": 1.0, "magnetisation_T": 0.08, "site_moments_μB": {"Cd1": 0.2, "Cd2": 0.19, "F1": 0.14, "F2": 0.14}, "spin_polarisation_at_fermi_level_percent": -100, "whole_band_gap_of_the_insulating_spin_eV": 6.21, "list_of_orders": [{"order": "parallel spins", "energy_meV_per_magnetic_atom": 0}, {"order": "spins opposed in half of the Cd1–Cd2 pairs at 5.62 Å, 1/6 at 5.78 Å and 1/3 of the Cd1–Cd1 pairs at 6.63 Å", "energy_meV_per_magnetic_atom": 7.9}, {"order": "spins opposed in half of the Cd1–Cd2 pairs at 5.62 Å, half at 5.78 Å and 1/3 of the Cd1–Cd1 pairs at 6.63 Å", "energy_meV_per_magnetic_atom": 16.6}, {"order": "spins opposed in all of the Cd1–Cd2 pairs at 5.62 Å, 1/3 at 5.78 Å and 2/3 of the Cd1–Cd1 pairs at 6.63 Å", "energy_meV_per_magnetic_atom": 18.0}]}, "structure": {"cell": {"a": 9.466, "c": 11.239}, "sites": [["Na", "18f", 0.0423, 0.2682, 0.2084], ["Cd", "3a", 0, 0, 0], ["Cd", "3b", 0, 0, 0.5], ["F", "18f", 0.0284, 0.1865, 0.88], ["F", "18f", 0.0263, 0.2075, 0.4038]], "relaxed_in": "r²SCAN", "starting_structure": "a calculated one from the Alexandria database"}, "ground_state": {"method": "r²SCAN", "program": "dft", "energy_above_hull_meV_per_atom": 34}, "notes_on_the_results": {"notes": ["By their coarse meshes of k-points, the list's energies can be several meV off.", "The polarisation is averaged over about 0.1 eV, and is negative since it favours the minority spin.", "This is the lowest state found from 11 collinear starts. The list's distances and energies, per Cd, are from rougher runs with fewer k-points, on the structure relaxed from parallel spins. With the full k-points, and relaxed only where that promised a gain, the best other state of short period (spins opposed in all of the Cd1–Cd2 pairs at 5.62 Å, 1/3 at 5.78 Å and 2/3 of Cd1–Cd1 at 6.63 Å) lies 18.2 meV per Cd higher. An order that turns over less often, as with two layers up and two down, or unevenly, as with one spin in four, lies closer to parallel spins, at +8.0 meV per Cd with the full k-points, but isn't counted as the best other state. At least one more order whose period is longer than the shortest in its direction lies closer too, and isn't counted either. The list leaves out further states, from +24 up.", "The Cd ions lie on a symmetry axis and, by a rough count from the net moment, may have their d level partly filled. Uniform strains that split it led to no clearly lower state, but no run started from a Jahn–Teller distortion that alternates from ion to ion. So r²SCAN could have missed a gap that needs such a distortion, or an order of the orbitals or charges.", "It is a half-metal, with its gap in the majority spin."]}}